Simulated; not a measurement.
{"molecule": "Pt(CO)3(SMe2)", "what": "How tricarbonyl(dimethyl sulfide)platinum ionises, takes up an electron and breaks into ions, in the gas", "formula": "C5H6O3PtS", "ligands": {"CO": "carbonyl", "SMe2": "dimethyl sulfide"}, "about": "Each species is calculated as one molecule in vacuum, in its lowest form found. Molecules are chosen to fill series, and some have never been made.", "series": ["The ions of M(CO)3(SMe2), in the gas", "The ions of Pt(CO)3L (L neutral), in the gas", "Ions by the loss of CO from M(CO)3(SMe2), in the gas", "Ions by the loss of CO from Pt(CO)3L (L neutral), in the gas", "Ions by the loss of SMe2 from M(CO)3(SMe2), in the gas", "Ions by the loss of L from Pt(CO)3L (L neutral), in the gas"], "method": {"program": "PySCF 2.15.1, with density fitting. Our own code converges most of its orbitals, by direct minimisation, moves the atoms, and does some of its sums in a faster order.", "structures": "Relaxed in ωB97X-D3(BJ) and def2-TZVP (def2-SVP on C and H past 12 atoms), with core potentials beyond Kr, and with diffuse s and p functions for an anion. Differences of its forces gave the harmonic vibrations. Hirshfeld's charges and spins rest on spherical, spin-restricted Hartree–Fock atoms in their ground configurations, with fractional fillings.", "search": "A neutral's shapes, conformers and spins were searched with the learned potential OrbMol-v2, and then with DFT. Each ion was relaxed in its likely spins, first in def2-SVP, from the neutral's structure, from forms that the potential proposed and, with up to 8 atoms, from stretched and bent ones. It's the lowest form that any start reached, even if its bonds changed. Other isomers weren't searched for, and may lie lower. DFT then also relaxed Pt(CO)3(SMe2)⁻ and Pt(CO)2(SMe2)⁻ from the potential's forms with an S–C bond of the dimethyl sulfide broken. No neutral had such a start, so an affinity to one of those forms includes the energy of its change of bonds. Whatever its spin, such a further form is given only if, with the shared terms, it's over 0.05 eV below the first in ωB97M-V, and below it in another functional too.", "energies": "Differences of single points on those structures, with all electrons and scalar relativity (X2C), in x2c-TZVPPall with diffuse s, p and d functions (on H, x2c-TZVPall with a diffuse s). Each electronic state is the lowest found in ωB97X-D3(BJ), and the other methods start from it. Open shells are unrestricted, and so is a singlet where that was found to lower it. The main method is ωB97M-V, whose VV10 term is added after convergence, and B2GP-PLYP is a double hybrid. Each species has the spin that is lowest in ωB97M-V, unless all three other functionals put another lower. PBE0, and r²SCAN more so, tend to spread a hole or an extra electron too widely, which makes such ions too stable. An anion counts only if it holds its electron, in ωB97M-V and at its own structure, since the energy of one that doesn't depends on the basis.", "shared_terms": "Every method's value includes the same spin–orbit shift, from two-component X2C with Boettger's screening, in a split-valence basis, with 30% exact and 70% non-collinear Slater exchange, whose spin part is scaled where a transition metal's spin would otherwise change. In tests that scaling itself lowered a state by up to 0.14 eV (2% of an ionisation energy), and which states had it isn't recorded. The shift can also miss much of a degenerate level's lowering, which matters most in small radicals of heavy metals. Adiabatic values and thresholds are for 0 K, with the same unscaled zero-point energies. Vertical ones have none. An affinity is positive where the anion lies below the neutral.", "neutrals_whose_search_was_refined_in_PBE0-D3(BJ)_in_dft": ["Pt(CO)3(SMe2)", "Pt(CO)2(SMe2)", "CO", "Pt(CO)3", "Me2S"]}, "checks_against_measurements": ["On 24 measured vertical ionisation energies of transition metals' compounds (d⁰ and d¹⁰ halides and oxides, metallocenes and two carbonyls), ωB97M-V is off by a mean of 0.22 eV (2.3%), which passes the limit of 5% that was set beforehand, as do its trends. It had no case like this one, so this counts as unchecked.", "On 23 measured adiabatic ionisation energies of transition metals' compounds (small oxides, carbonyls, Cp compounds and three monofluorides), ωB97M-V is off by a mean of 0.22 eV (2.9%), which passes the limit of 5% that was set beforehand, as do its trends. It had no case like this one, so this counts as unchecked.", "On 36 measured adiabatic electron affinities of transition metals' compounds (mostly oxides and carbonyls, with only two halides), ωB97M-V is off by a mean of 0.20 eV (9.8%), which passes the limit of 12% that was set beforehand, as do its trends. It had no case like this one, so this counts as unchecked.", "On 14 measured vertical detachment energies (two thirds of them of metal halides' closed-shell anions), ωB97M-V is off by a mean of 0.13 eV (2.7%), but that is too few to judge. It gave no value for 1 more. Its mean signed error is -2.0%, and its largest is 0.22 eV. Its differences between related molecules are 17% off, and 5 of the 5 that are clearly not zero have the right sign. The other methods' mean errors are PBE0-D3(BJ) 11.1% on 14, r²SCAN-D4 15.0% on 14, B2GP-PLYP-D3(BJ) 5.4% on 14, CCSD(T) 1.2% on 14.", "On 16 measured thresholds of dissociative ionisation (of halomethanes, three hydrides and three carbonyls), ωB97M-V is off by a mean of 0.25 eV (2.1%), which passes the limit of 3% that was set beforehand, as do its trends. It had no case like this one, so this counts as unchecked.", "Vertical affinities and the other thresholds have no check of their own."], "check_of_the_search": "120 of these molecules, of up to 25 atoms, were drawn at random and calculated again from other starts, with twice the search. Of 63 main-group ones, 59 kept their ionisation energies and adiabatic affinity within 0.05 eV (about 0.5% of an ionisation energy), and in 1 a value changed by over 0.2 eV or only one search found the ion. Of 57 with a transition metal, 54 kept their ionisation energies and adiabatic affinity within 0.05 eV (about 0.5% of an ionisation energy), and in none a value changed by over 0.2 eV or only one search found the ion.", "check_in_a_second_code": "Psi4 1.11 repeated ωB97M-V's single points for 56 small molecules drawn at random, from its own first guess and with no search for the electronic state. Of 99 adiabatic ionisation energies and affinities, 88 agree within 0.02 eV (about 0.2% of an ionisation energy, or 1% of an affinity), and 9 differ by over 0.1 eV. In 8 of those Psi4's total energies are the higher, as they would be if it stopped in a higher state. The median difference is 0.3 meV. ", "ionisation": {"vertical_ionisation_energy": {"eV": {"ωB97M-V": 7.99, "PBE0-D3(BJ)": 7.94, "r²SCAN-D4": 7.9, "B2GP-PLYP-D3(BJ)": 8.12}, "agreement": "They agree on its sign, and span 0.22 eV (3% of ωB97M-V's).", "of_which_eV": {"spin–orbit": -0.02}}, "adiabatic_ionisation_energy": {"eV": {"ωB97M-V": 7.33, "PBE0-D3(BJ)": 7.36, "r²SCAN-D4": 7.45, "B2GP-PLYP-D3(BJ)": 7.55}, "agreement": "They agree on its sign, and span 0.22 eV (3% of ωB97M-V's).", "of_which_eV": {"zero-point": 0.01, "spin–orbit": 0.03}}, "the_ion's_relaxation_from_the_neutral's_structure_in_ωB97M-V_eV": -0.72, "the_orbital_that_is_emptied_in_ωB97M-V": {"percent_on": {"Pt 5d": 38, "S 3p": 33, "C 2p": 11, "O 2p": 7}, "rms_radius_Å": 2.1, "without_that_electron_it_is_a": "doublet"}}, "attachment": {"adiabatic_electron_affinity": {"the_ion_is": "loosely held pieces", "eV": {"ωB97M-V": 0.94, "PBE0-D3(BJ)": 1.18, "r²SCAN-D4": 1.33, "B2GP-PLYP-D3(BJ)": 0.97}, "agreement": "They agree on its sign, and span 0.39 eV (41% of ωB97M-V's).", "of_which_eV": {"zero-point": 0.04, "spin–orbit": -0.03}}, "anion's_vertical_detachment_energy": {"the_ion_is": "loosely held pieces", "eV": {"ωB97M-V": 1.47, "PBE0-D3(BJ)": 1.7, "r²SCAN-D4": 1.82, "B2GP-PLYP-D3(BJ)": 1.57}, "agreement": "They agree on its sign, and span 0.35 eV (24% of ωB97M-V's).", "of_which_eV": {"spin–orbit": 0.01}}, "the_extra_electron's_orbital_in_the_relaxed_anion_in_ωB97M-V": {"percent_on": {"C 2p": 62, "O 2p": 23, "beyond the free atoms' filled and partly filled shells": 14}, "rms_radius_Å": 2.4, "without_that_electron_it_is_a": "singlet"}, "notes": ["At the neutral's structure, Pt(CO)3(SMe2)⁻ isn't bound in these calculations, so no vertical affinity is given.", "Pt(CO)3(SMe2)⁻ has 1 stretched or broken Pt–S bond (5.03 Å). Without the long bond, its pieces are C3O3Pt (Hirshfeld charge -0.91) and C2H6S (Hirshfeld charge -0.09).", "A spectrum is unlikely to show the adiabatic value, since that form is so unlike the neutral, and a barrier may lie between them.", "With its dipole of 4.3 D in ωB97M-V, the neutral may hold an electron very weakly at its own structure, farther out than these bases reach."]}, "breaking": {"a_threshold_is": "The least energy that an electron has to bring, for two parts at rest in their lowest forms. An ion can appear later than that, since no barrier or rate of breaking is calculated, and attachment happens only at the molecule's resonances, which aren't calculated either. A negative threshold means that the step gives out energy. To break a bond into neutrals or an ion pair, an electron usually has to excite the molecule first, which can take several eV more than the energy given. Only the breaks that are listed were calculated, and another, such as one within a ligand or the loss of H2 or HX, may need less.", "breaks": [{"parts": [{"species": "Pt(CO)2(SMe2)", "name": "dicarbonyl(dimethyl sulfide)platinum", "spins": {"Pt(CO)2(SMe2)": "singlet", "Pt(CO)2(SMe2)⁺": "doublet", "Pt(CO)2(SMe2)⁻": "doublet"}, "in_ωB97M-V_eV": {"adiabatic ionisation energy": 7.29, "adiabatic electron affinity, to Pt(CO)2(SMe2)⁻ (rearranged)": 1.1}, "notes": ["Pt(CO)2(SMe2)⁻ has 1 stretched or broken C–S bond (3.79 Å) and 1 new C–C contact at a bonding distance (1.53 Å).", "In ωB97M-V a doublet form of Pt(CO)2(SMe2)⁻ with its dimethyl sulfide whole lies 0.78 eV higher at 0 K, and gives an affinity of 0.32 eV."]}, {"species": "CO", "name": "carbon monoxide", "spins": {"CO": "singlet", "CO⁺": "doublet"}, "in_ωB97M-V_eV": {"adiabatic ionisation energy": 14.21}, "notes": ["No form of CO⁻ was found that holds its electron and lies less than 1 eV above CO, in ωB97X-D3(BJ) and without zero-point energy."]}], "thresholds": [{"bond dissociation energy at 0 K": "Pt(CO)3(SMe2) → Pt(CO)2(SMe2) + CO", "eV": {"ωB97M-V": 0.64, "PBE0-D3(BJ)": 0.81, "r²SCAN-D4": 0.92, "B2GP-PLYP-D3(BJ)": 0.78}, "agreement": "They agree on its sign, and span 0.28 eV (44% of ωB97M-V's).", "of_which_eV": {"zero-point": -0.07, "spin–orbit": 0.08}}, {"dissociative ionisation": "e⁻ + Pt(CO)3(SMe2) → Pt(CO)2(SMe2)⁺ + CO + 2 e⁻", "eV": {"ωB97M-V": 7.93, "PBE0-D3(BJ)": 8.16, "r²SCAN-D4": 8.32, "B2GP-PLYP-D3(BJ)": 8.29}, "agreement": "They agree on its sign, and span 0.39 eV (5% of ωB97M-V's).", "of_which_eV": {"zero-point": -0.05, "spin–orbit": 0.08}, "dissociation_energy_of_Pt(CO)3(SMe2)⁺_into_these_in_ωB97M-V_eV": 0.6}, {"dissociative ionisation": "e⁻ + Pt(CO)3(SMe2) → Pt(CO)2(SMe2) + CO⁺ + 2 e⁻", "eV": {"ωB97M-V": 14.85, "PBE0-D3(BJ)": 14.79, "r²SCAN-D4": 14.75, "B2GP-PLYP-D3(BJ)": 14.8}, "agreement": "They agree on its sign, and span 0.10 eV (1% of ωB97M-V's).", "of_which_eV": {"zero-point": -0.06, "spin–orbit": 0.08}, "dissociation_energy_of_Pt(CO)3(SMe2)⁺_into_these_in_ωB97M-V_eV": 7.53}, {"dissociative attachment": "e⁻ + Pt(CO)3(SMe2) → Pt(CO)2(SMe2)⁻ (rearranged) + CO", "eV": {"ωB97M-V": -0.46, "PBE0-D3(BJ)": -0.5, "r²SCAN-D4": -0.53, "B2GP-PLYP-D3(BJ)": -0.31}, "agreement": "They agree on its sign, and span 0.22 eV (48% of ωB97M-V's).", "of_which_eV": {"zero-point": -0.09, "spin–orbit": 0.06}, "dissociation_energy_of_Pt(CO)3(SMe2)⁻_into_these_in_ωB97M-V_eV": 0.48}, {"ion pair": "e⁻ + Pt(CO)3(SMe2) → Pt(CO)2(SMe2)⁻ (rearranged) + CO⁺ + e⁻", "eV": {"ωB97M-V": 13.75, "PBE0-D3(BJ)": 13.48, "r²SCAN-D4": 13.3, "B2GP-PLYP-D3(BJ)": 13.71}, "agreement": "They agree on its sign, and span 0.45 eV (3% of ωB97M-V's).", "of_which_eV": {"zero-point": -0.09, "spin–orbit": 0.06}}]}, {"parts": [{"species": "Pt(CO)3", "name": "tricarbonylplatinum", "spins": {"Pt(CO)3": "singlet", "Pt(CO)3⁺": "doublet", "Pt(CO)3⁻": "doublet"}, "in_ωB97M-V_eV": {"adiabatic ionisation energy": 8.4, "adiabatic electron affinity": 1.12}}, {"species": "Me2S", "name": "dimethyl sulfide", "spins": {"Me2S": "singlet", "Me2S⁺": "doublet"}, "in_ωB97M-V_eV": {"adiabatic ionisation energy": 8.57}, "notes": ["No form of Me2S⁻ was found that holds its electron and lies less than 1 eV above Me2S, in ωB97X-D3(BJ) and without zero-point energy."]}], "thresholds": [{"bond dissociation energy at 0 K": "Pt(CO)3(SMe2) → Pt(CO)3 + Me2S", "eV": {"ωB97M-V": 0.45, "PBE0-D3(BJ)": 0.55, "r²SCAN-D4": 0.59, "B2GP-PLYP-D3(BJ)": 0.64}, "agreement": "They agree on its sign, and span 0.19 eV (42% of ωB97M-V's).", "of_which_eV": {"zero-point": -0.05, "spin–orbit": 0.07}}, {"dissociative ionisation": "e⁻ + Pt(CO)3(SMe2) → Pt(CO)3⁺ + Me2S + 2 e⁻", "eV": {"ωB97M-V": 8.85, "PBE0-D3(BJ)": 9.12, "r²SCAN-D4": 9.31, "B2GP-PLYP-D3(BJ)": 9.3}, "agreement": "They agree on its sign, and span 0.46 eV (5% of ωB97M-V's).", "of_which_eV": {"zero-point": -0.04, "spin–orbit": 0.07}, "dissociation_energy_of_Pt(CO)3(SMe2)⁺_into_these_in_ωB97M-V_eV": 1.53}, {"dissociative ionisation": "e⁻ + Pt(CO)3(SMe2) → Pt(CO)3 + Me2S⁺ + 2 e⁻", "eV": {"ωB97M-V": 9.02, "PBE0-D3(BJ)": 8.99, "r²SCAN-D4": 8.97, "B2GP-PLYP-D3(BJ)": 9.16}, "agreement": "They agree on its sign, and span 0.19 eV (2% of ωB97M-V's).", "of_which_eV": {"zero-point": -0.09, "spin–orbit": 0.07}, "dissociation_energy_of_Pt(CO)3(SMe2)⁺_into_these_in_ωB97M-V_eV": 1.7}, {"dissociative attachment": "e⁻ + Pt(CO)3(SMe2) → Pt(CO)3⁻ + Me2S", "eV": {"ωB97M-V": -0.67, "PBE0-D3(BJ)": -0.88, "r²SCAN-D4": -1.03, "B2GP-PLYP-D3(BJ)": -0.69}, "agreement": "They agree on its sign, and span 0.36 eV (54% of ωB97M-V's).", "of_which_eV": {"zero-point": -0.06, "spin–orbit": 0.04}, "dissociation_energy_of_Pt(CO)3(SMe2)⁻_into_these_in_ωB97M-V_eV": 0.27}, {"ion pair": "e⁻ + Pt(CO)3(SMe2) → Pt(CO)3⁻ + Me2S⁺ + e⁻", "eV": {"ωB97M-V": 7.9, "PBE0-D3(BJ)": 7.56, "r²SCAN-D4": 7.35, "B2GP-PLYP-D3(BJ)": 7.83}, "agreement": "They agree on its sign, and span 0.55 eV (7% of ωB97M-V's).", "of_which_eV": {"zero-point": -0.1, "spin–orbit": 0.04}}]}], "notes": ["In ωB97M-V the lowest dissociative ionisation here is e⁻ + Pt(CO)3(SMe2) → Pt(CO)2(SMe2)⁺ + CO + 2 e⁻, at 7.93 eV. It's the lowest in the other methods too.", "In ωB97M-V the lowest dissociative attachment here is e⁻ + Pt(CO)3(SMe2) → Pt(CO)3⁻ + Me2S, at -0.67 eV. It's the lowest in the other methods too."]}, "structures": [{"species": "Pt(CO)3(SMe2)", "spin": "singlet", "in_ωB97X-D3(BJ)": {"parts": [{"part": "Pt", "count": 1, "Hirshfeld_charge_e": 0.09}, {"part": "CO", "count": 2, "distances_Å": {"Pt–C": 1.943}, "Hirshfeld_charge_e": -0.09}, {"part": "CO", "count": 1, "distances_Å": {"Pt–C": 1.955}, "Hirshfeld_charge_e": -0.07}, {"part": "SMe2", "count": 1, "distances_Å": {"Pt–S": 2.516}, "Hirshfeld_charge_e": 0.16}], "angles_degrees": {"C–Pt–C": [114, 115], "C–Pt–S": [103, 104]}, "zero_point_energy_eV": 2.758, "atoms_Å": "Pt 0.000 0.000 0.000; C 0.102 -1.096 -1.601; O 0.138 -1.723 -2.555; C 0.323 1.895 -0.279; O 0.493 3.009 -0.466; C -1.523 -0.409 1.155; O -2.446 -0.631 1.788; C 2.932 -1.816 0.287; S 1.977 -0.745 1.366; C 3.080 0.669 1.433; H 3.116 -1.324 -0.678; H 2.334 -2.722 0.121; H 3.883 -2.090 0.766; H 4.030 0.390 1.910; H 3.260 1.065 0.423; H 2.581 1.439 2.037"}}, {"species": "Pt(CO)3(SMe2)⁺", "spin": "doublet", "⟨S²⟩_in_ωB97M-V": 0.75, "starts_relaxed": {"by the learned potential": 24, "by DFT": 3}, "in_ωB97X-D3(BJ)": {"parts": [{"part": "Pt", "count": 1, "Hirshfeld_charge_e": 0.25, "Hirshfeld_spin": 0.45}, {"part": "CO", "count": 2, "distances_Å": {"Pt–C": 2.005}, "Hirshfeld_charge_e": 0.12, "Hirshfeld_spin": 0.13}, {"part": "CO", "count": 1, "distances_Å": {"Pt–C": 1.982}, "Hirshfeld_charge_e": 0.1, "Hirshfeld_spin": 0.14}, {"part": "SMe2", "count": 1, "distances_Å": {"Pt–S": 2.418}, "Hirshfeld_charge_e": 0.4, "Hirshfeld_spin": 0.15}], "angles_degrees": {"C–Pt–C": [96, 153], "C–Pt–S": [89, 93, 150]}, "zero_point_energy_eV": 2.764, "atoms_Å": "Pt 0.000 0.000 0.000; C -0.604 -1.765 -0.736; O -0.988 -2.782 -1.033; C 0.931 1.744 -0.142; O 1.443 2.749 -0.079; C -1.833 0.759 0.214; O -2.865 1.212 0.206; C 3.222 -1.027 -0.322; S 1.942 -1.097 0.934; C 2.621 -0.010 2.190; H 3.409 0.007 -0.640; H 2.879 -1.625 -1.176; H 4.136 -1.474 0.091; H 3.528 -0.480 2.595; H 2.861 0.979 1.779; H 1.872 0.079 2.988"}}, {"species": "Pt(CO)3(SMe2)⁻", "spin": "doublet", "⟨S²⟩_in_ωB97M-V": 0.76, "starts_relaxed": {"by the learned potential": 20, "by DFT": 3}, "in_ωB97X-D3(BJ)": {"parts": [{"part": "Pt", "count": 1, "Hirshfeld_charge_e": -0.02, "Hirshfeld_spin": 0.17}, {"part": "CO", "count": 3, "distances_Å": {"Pt–C": 1.905}, "Hirshfeld_charge_e": -0.3, "Hirshfeld_spin": 0.26}, {"part": "SMe2", "count": 1, "distances_Å": {"Pt–S": 5.025}, "Hirshfeld_charge_e": -0.09, "Hirshfeld_spin": 0.05}], "angles_degrees": {"C–Pt–C": [120], "C–Pt–S": [79, 81, 108]}, "zero_point_energy_eV": 2.714, "atoms_Å": "Pt 0.000 0.000 0.000; C 1.088 -1.077 -1.133; O 1.777 -1.752 -1.785; C 0.634 1.700 0.580; O 1.049 2.715 0.970; C -1.693 -0.645 0.600; O -2.714 -1.048 0.983; C 3.041 -2.317 1.652; S 3.526 -1.574 3.216; C 2.878 0.084 2.959; H 1.957 -2.215 1.493; H 3.312 -3.382 1.692; H 3.562 -1.843 0.807; H 3.394 0.589 2.129; H 1.804 0.051 2.731; H 3.044 0.653 3.886"}}], "run_times": ["ωB97X-D3(BJ) relaxations of a neutral species, with its vibrations, and its single points in four functionals and with spin–orbit coupling, and its ions at that structure, its Hartree–Fock orbitals and its dipole in small fields, in PySCF (16 atoms): 891 s on 16 vCPUs (AMD EPYC).", "search over the ions' shapes, conformers and spins, with the learned potential OrbMol-v2, 4 runs (7 to 16 atoms): 20 to 83 s each on 4 vCPUs (AMD EPYC).", "ωB97X-D3(BJ) relaxations of a cation, with its vibrations, and its single points in four functionals and with spin–orbit coupling, in PySCF (16 atoms): 1,389 s on 16 vCPUs (AMD EPYC).", "ωB97X-D3(BJ) relaxations of an anion, with its vibrations, and its single points in four functionals and with spin–orbit coupling, in PySCF (16 atoms): 1,588 s on 16 vCPUs (AMD EPYC).", "ωB97X-D3(BJ) relaxations of an anion, with its vibrations, and its single points in four functionals and with spin–orbit coupling, in PySCF, 4 runs (7 to 16 atoms): 923 to 1,313 s each on 8 vCPUs (AMD EPYC).", "ωB97X-D3(BJ) relaxations of a neutral species, with its vibrations, and its single points in four functionals and with spin–orbit coupling, and its ions at that structure, its Hartree–Fock orbitals and its dipole in small fields, in PySCF, 2 runs (7 to 14 atoms): 498 to 969 s each on 8 vCPUs (AMD EPYC).", "ωB97X-D3(BJ) relaxations of a cation, with its vibrations, and its single points in four functionals and with spin–orbit coupling, in PySCF, 2 runs (7 to 14 atoms): 608 to 1,159 s each on 8 vCPUs (AMD EPYC).", "ωB97X-D3(BJ) relaxations of a neutral species, with its vibrations, and its single points in four functionals and with spin–orbit coupling, and its ions at that structure, its Hartree–Fock orbitals and its dipole in small fields, in PySCF, 2 runs (2 to 9 atoms): 21 to 157 s each on 4 vCPUs (AMD EPYC).", "ωB97X-D3(BJ) relaxations of a cation, with its vibrations, and its single points in four functionals and with spin–orbit coupling, in PySCF, 2 runs (2 to 9 atoms): 26 to 149 s each on 4 vCPUs (AMD EPYC).", "ωB97X-D3(BJ) relaxations of an anion, in PySCF, 2 runs (2 to 9 atoms): 14 to 109 s each on 4 vCPUs (AMD EPYC)."]}